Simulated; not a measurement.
{"formula": "K3Ac2BiO6", "space_group": "C2/m", "property": "refractive index and optical absorption", "method": {"name": "r²SCAN by independent particles, moved to HSE06's gap, without excitons, local fields, phonons or spin–orbit coupling", "program": "dft", "known_error": "In our tests on 54 crystals with direct gaps over 1.2 eV, it missed the refractive index measured below the gap by 3% on average, while Abbe numbers were about a quarter too high, and absorption near the edge was often only half the measured."}, "notes": ["The onsets share the error of HSE06's gap. In our tests on 56 compounds of Tl, Pb or Bi, HSE06 without spin–orbit coupling missed the measured gap by 0.5 eV on average, and was usually too wide.", "Coordinates of k are in the reciprocal axes of the conventional cell.", "The remaining notes are on the crystal's structure and ground state.", "With spin–orbit coupling a gap in r²SCAN is usually too narrow, so it needn't be nearer the real one than the gap without."], "caution": "Some of these results are doubtful; see the notes after them.", "values": {"refractive_index_at_long_wavelengths": 1.98, "electronic_permittivity": 3.92, "refractive_index_at_589_nm": 2.04, "refractive_index_at_589_nm_by_polarisation": {"perpendicular to the ab plane": 1.95, "along a": 2.08, "along b": 2.08}, "birefringence_at_long_wavelengths": 0.121, "birefringence_at_589_nm": 0.135, "abbe_number": 23, "onset_of_direct_absorption_at_1_per_μm_eV": 4.62, "onset_above_band_gap_eV": 0.0, "onset_of_direct_absorption_at_10_per_μm_eV": 4.64, "direct_absorption_at_589_nm_per_μm": 0, "efficiency_of_an_ideal_solar_cell_0.5_μm_thick_by_direct_absorption_percent": 0.0}, "structure": {"cell": {"a": 6.506, "b": 11.276, "c": 6.623, "beta": 108.91}, "sites": [["K", "2a", 0, 0, 0], ["K", "4g", 0, 0.3417, 0], ["Bi", "2d", 0, 0.5, 0.5], ["Ac", "4h", 0, 0.1672, 0.5], ["O", "4i", 0.241, 0, 0.6991], ["O", "8j", 0.2284, 0.338, 0.7004]], "relaxed_in": "r²SCAN", "starting_structure": "a calculated one from the Alexandria database"}, "ground_state": {"method": "r²SCAN", "program": "dft", "energy_above_hull_meV_per_atom": 63, "magnetic_order": "none"}, "notes_on_the_results": {"notes": ["Every transition is moved up by 0.65 eV, which makes the least direct gap 4.62 eV, as in HSE06. That is also its band gap.", "The transition across r²SCAN's least direct gap, at a point near k = (0.03, 0.33, −0.5), is allowed: its Kane energy 2|p|²/m is 1.00 eV, as a mean over polarisations.", "The polarisations' onsets lie close together: their spread, from where one reaches 1 per μm to where all do, is 0.03 eV.", "Up to 12 eV, the mean ε₂, smoothed by 0.1 eV, has 5 peaks, of which the lowest in energy and the most prominent are 3.0 at 4.8 eV, 6.9 at 5.8 eV, 5.2 at 6.5 eV and 5.3 at 7.0 eV.", "Spin–orbit coupling, which is left out, narrows the least direct gap by 0.57 eV, and may move the onsets by as much.", "The remaining notes are on the crystal's structure and ground state.", "Without spin–orbit coupling, a wide gap in r²SCAN of an oxide of Bi is typically within about 10% of the measured edge of absorption."]}, "run_times": {"this_property": ["HSE06 single point with band energies (12 atoms, 3×3×3 k-mesh, bands at 8 k-points): 17 s on 16 vCPUs (Intel Xeon).", "r²SCAN single point with independent-particle optics, 2 runs (12 atoms, 80 k-points): 27 s (1 k-point for the optics, 49 empty bands) and 11 min (70 empty bands, k·p interpolation between the k-points) on 4 vCPUs (Intel Xeon).", "Together these used 52 vCPU-minutes."]}}